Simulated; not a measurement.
{"formula": "Ca3ScSe4", "space_group": "P4/mmm", "property": "optical response and colour of a metal", "method": {"name": "r²SCAN", "program": "dft", "known_error": "In our tests on 21 metals, its reflectance near 633 nm missed the measured one by 4 percentage points in the median, but by 19 to 28 in copper, TiN and AuAl₂, and in an earlier test by 38 in VN."}, "notes": ["The spectrum is that of independent particles, without local fields or spin–orbit coupling. The free electrons' damping isn't calculated, but taken as 0.1 eV. The transitions between bands are smeared by 0.1 eV, and their lifetimes, which would smooth peaks and dips, are left out.", "A reflectance is a flat surface's at normal incidence, and the colour is that of its mirror reflection in daylight. They and ε are means over polarisations. The film is free-standing and has that mean ε, and the sunlight is AM1.5G. The sphere is far smaller than the wavelength, and a value for a range is a mean over photon energy. The dip is the lowest clear local minimum from 390 to 750 nm, and its place is only rough.", "The lowest plasmon is taken as the first energy at which ε₁ rises through zero with an ε₂ under 2, or under 5 if that zero is sharp. The strongest peak of energy loss can lie far higher."], "structure": {"cell": {"a": 4.102, "c": 11.623}, "sites": [["Ca", "1a", 0, 0, 0], ["Ca", "2h", 0.5, 0.5, 0.2542], ["Sc", "1b", 0, 0, 0.5], ["Se", "1c", 0.5, 0.5, 0], ["Se", "1d", 0.5, 0.5, 0.5], ["Se", "2g", 0, 0, 0.2602]], "relaxed_in": "r²SCAN", "starting_structure": "a calculated one from the Open Quantum Materials Database"}, "values": {"unscreened_plasma_energy_of_free_electrons_eV": 2.5, "least_unscreened_plasma_energy_over_polarisations_eV": 1.42, "polarisation_of_plasmon_and_onset": "across c", "lowest_plasmon_eV": 1.2, "interband_onset_eV": 0.86, "width_of_clear_window_above_plasmon_eV": 2.04, "reflectance_percent": {"450 nm": 18, "550 nm": 13, "633 nm": 8, "650 nm": 8}, "permittivity_at_633_nm": {"ε1": 3.1, "ε2": 0.56}, "dip_in_reflectance": {"wavelength_nm": 650, "reflectance_percent": 8}, "interband_ε2": {"0.5 eV": 0.05, "0.75 eV": 2.8, "1 eV": 6.2, "1.25 eV": 2.7, "1.5 eV": 1.3, "2 eV": 0.34, "3 eV": 0.27, "5 eV": 7.2}, "colour_CIELAB": {"L*": 42, "a*": -3, "b*": -13, "C*": 13}, "sunlight_absorbed_by_an_opaque_piece_percent": 76, "daylight_through_a_10_nm_film_percent": 94, "width_of_hyperbolic_range_eV": 0.39, "absorption_of_a_small_sphere_in_water_um2_per_um3": {"400 to 700 nm": 1.4, "700 to 1350 nm": 14}, "mean_interband_ε2_from_800_to_2500_nm": 3.3}, "ground_state": {"method": "r²SCAN", "program": "dft", "energy_above_hull_meV_per_atom": 56, "magnetic_order": "none"}, "notes_on_the_results": {"notes": ["The free electrons' plasma energy is 2.50 eV (2.9 across c and 1.4 along c). The plasmon is given for light polarised across c, where the crystal conducts best. With the transitions between bands, the lowest plasmon lies at 1.20 eV, where that polarisation's ε₁ rises through zero and ε₂, with the free electrons' part, is 1.4. By axis, the lowest plasmons are: 1.20 eV across c and none under 8 eV (a zero at 0.38 eV is too damped) along c.", "Up to 8 eV, the mean ε₂ of the transitions between bands has local peaks of 8.9 at 0.9 eV, 7.5 at 5.2 eV and 7.6 at 6.8 eV. For light polarised across c, the ε₂ of the transitions between bands first reaches 1 at 0.86 eV. It stays under 1 from the plasmon up to 3.24 eV, which is a clear window of 2.04 eV.", "At 633 nm, depending on the polarisation, it reflects 9% across c and 6% along c, a contrast of 3 points.", "Between 0.5 and 5 eV, a small sphere of it in water absorbs with its most prominent peak at 0.95 eV, where its cross-section for each volume is 35 μm² per μm³ and ε is −3.2 + 2.0i for the polarisation that absorbs most. The sphere's plasmon needs ε₁ near −3.5 and a small ε₂.", "From 0.43 eV to 0.82 eV the crystal is hyperbolic: ε₁ is negative for one polarisation and positive for another, and in both larger in size than ε₂. The loss matters least at 0.58 eV, where ε is −18 + 4.3i across c and 10 + 1.0i along c. Its lower end is set by the positive ε₁, and just beyond it ε is 2.4 + 2.6i along c. Its upper end is set by the positive ε₁, and just beyond it ε is 20 + 21i along c."]}, "run_times": {"this_property": ["r²SCAN single point with independent-particle optics (8 atoms, 324 k-points, 162-point k-mesh for the optics, 129 bands, k·p interpolation between the k-points): 87 s on 4 vCPUs (AMD EPYC)."]}}